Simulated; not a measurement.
{"formula": "Sc5GaSn3", "space_group": "P6_3/mcm", "property": "altermagnetism and spin splitting", "method": {"name": "r²SCAN", "program": "dft", "known_error": "Its classing of a given order agreed with a second analysis for all 137 antiferromagnets in our tests, so it is as sure as the calculated order and structure."}, "notes": ["The values leave out spin–orbit coupling."], "caution": "The crystal's structure or ground state is in some doubt; see the notes after the results.", "structure": {"cell": {"a": 8.661, "c": 6.098}, "sites": [["Sc", "4d", "1/3", "2/3", 0], ["Sc", "6g", 0.2617, 0, 0.25], ["Ga", "2b", 0, 0, 0], ["Sn", "6g", 0.6126, 0, 0.25]], "relaxed_in": "r²SCAN", "starting_structure": "a calculated one from the Open Quantum Materials Database"}, "values": {"is_altermagnet": false, "largest_spin_moment_within_a_sphere_μB": 0.2}, "ground_state": {"method": "r²SCAN", "program": "dft", "energy_above_hull_meV_per_atom": 0, "magnetic_order": "antiferromagnetic", "kind_of_order_is_decided_in_this_method": false}, "notes_on_the_results": {"notes": ["In the calculated order, spins are parallel out to 3.05 Å, and opposed in all of the Sc1–Sc1 pairs at 5.00 Å and in all at 5.86 Å. An element's sites are numbered as they come in the structure. The real crystal's pattern can be another.", "It isn't an altermagnet, since an inversion takes one spin's atoms to the other's, which makes the two spins' bands the same at every k-point. None of the orders that were searched is one.", "The remaining notes are on the crystal's structure and ground state.", "The magnetic order is undecided, since the lowest states are too close to rank with confidence. DFT often gives a metal weak moments that the real one lacks, so this one's may not be real."]}}